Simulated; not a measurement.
{"title": "The residual resistivity of CuAl2 (θ phase) with W on sites of Al, 11.9 for each 100 of all its sites, which is 18% of its Al sites", "composition, at.%": {"Cu": 33.3, "Al": 54.8, "W": 11.9}, "the perfect crystal": "CuAl2 (θ phase), I4/mcm (140)", "series": ["The residual resistivity of CuAl2 (θ phase) with W on sites of Al", "The residual resistivity of CuAl2 (θ phase) with defects, about 12 for each 100 of all the crystal's sites", "The residual resistivity of aluminides with W on sites of Al, about 12 for each 100 of all the crystal's sites"], "method": "The Kubo–Greenwood formula, summed by our own script on the levels and velocities of plane-wave PAW DFT in VASP 6.6.1, in r²SCAN, PBEsol and LDA, all on structures that PBEsol relaxed at 400 eV on 2×2×2 k-points. Each method has one self-consistent run on each cell, on 8 other inequivalent k-points, at 400 eV, with a Gaussian smearing of 0.1 eV and the PBE PAW datasets Al, Cu and W. The runs have no spin, and no moments were tried. A periodic cell conducts perfectly by itself, so each one's conductivity, as a mean over directions, was summed with an added scattering rate η of 0.1 to 0.5 eV (a Lorentzian's half width), and fitted to 1/(ρ + aη) + cη. The result is the cells' mean ρ, and the extrapolation is our own. The atoms are at rest, so it leaves out phonons, as well as grain boundaries, surfaces, spin–orbit coupling and localisation beyond the cell.", "structures found by": "Three supercells of different shapes each had 70 Cu and 140 Al sites. In each, 25 random Al atoms were replaced by W. Each cell was shaken and relaxed on the learned potential PET-MAD, and PBEsol then relaxed its atoms and its cell. The disorder is frozen in, and wasn't annealed. We didn't calculate whether the crystal would hold so much, or would hold it in this form, so a real film may instead have other defects, clusters or a second phase.", "our tests": "We compared about 680 of our results with about 3 defects for each 100 sites, in PBEsol, with the dilute limit by another method and program, which they needn't match exactly. In hosts with ample carriers, about 530 defects with no spin gave a median of 0.99 times that limit, with four fifths between 0.78 and 1.22 times, and all between 0.3 and 2.5. Another 70 weak scatterers, whose limit is under 5 µΩ·cm, gave 0.8 to 2.3 times, and 34 that were run with spin 0.2 to 1.9. In semimetals and other hosts with few carriers, 46 gave 0.1 to 3.3 times. That leaves out the cases that we call unresolved and ten whose guests lay in another place, and no larger amount was compared. The functionals share these errors, so their spread is no bound on them.", "lab check": "This method narrowly passed its lab check on crystals. r²SCAN (or PBEsol, for three with moments) was off by a factor of 1.32 on average, where our limit for passing is 1.35, against the measured residual resistivities of 21 crystals with 2 to 26% of vacancies or solutes. It gave 0.6 to 1.3 times the measured value, but 3.5 times for one nitride whose perfect crystal is unstable. It put in the right order all ten pairs that differ only in amount, and whose measured values differ by over 20%. None had interstitials or exchanged atoms, and none was of NiAl, TiN, Ru, Mo, Rh or Ir.", "doubts": ["Some of these results are doubtful; see the notes after them."], "results": {"r²SCAN": {"the residual resistivity, in µΩ·cm": 126, "the same from each cell alone, µΩ·cm": [131, 122, 125], "the same from η of 0.2 to 0.6 eV, µΩ·cm": 127, "the same for the perfect crystal, which should give zero, µΩ·cm": 0.8, "states at the Fermi level, per eV and atom": 0.37, "the perfect crystal's states there": 0.29}, "PBEsol": {"the residual resistivity, in µΩ·cm": 120, "the same from each cell alone, µΩ·cm": [127, 115, 119], "the same from η of 0.2 to 0.6 eV, µΩ·cm": 122, "the same for the perfect crystal, which should give zero, µΩ·cm": 0.7, "states at the Fermi level, per eV and atom": 0.4, "the perfect crystal's states there": 0.31}, "LDA": {"the residual resistivity, in µΩ·cm": 119, "the same from each cell alone, µΩ·cm": [127, 113, 117], "the same from η of 0.2 to 0.6 eV, µΩ·cm": 120, "the same for the perfect crystal, which should give zero, µΩ·cm": 0.7, "states at the Fermi level, per eV and atom": 0.4, "the perfect crystal's states there": 0.31}}, "the methods' range, as % of their mean": 6, "the resistivity over the number of defects for each 100 of all the sites, µΩ·cm": {"r²SCAN": 11, "PBEsol": 10, "LDA": 10}, "each element's rough share of the states at the Fermi level within the atoms' spheres, in r²SCAN, %": {"Cu": 34, "Al": 17, "W": 49}, "the relaxed cells, in PBEsol": {"density, g/cm³": 6.77, "the perfect crystal's density, g/cm³": 4.49, "swelling over the perfect crystal with as many sites, % by volume (unsure by 0.5 points or more)": -2.0, "the largest principal strain of any cell against the perfect crystal, at equal volumes, % (unsure by up to 2 points)": 3.8, "rms move of the atoms from their sites, Å": 0.2, "shortest and typical distance from an atom of the first element to the nearest of the second, Å": {"W–W": [2.4, 2.63], "W–Cu": [2.53, 2.62], "W–Al": [2.52, 2.63], "Cu–Cu": [2.31, 2.36], "Cu–Al": [2.36, 2.47], "Al–Al": [2.56, 2.72]}}, "the first cell": {"vectors, Å": [[-11.549, -6.079, 4.732], [-5.909, 12.387, -4.78], [-2.858, -9.21, -11.868]], "atoms, Å": [["Al", -16.55, -1.94, -9.7], ["Al", -15.48, -7.03, -7.16], ["Al", -15.39, -5.02, -9.73], ["Al", -16.38, -4.41, -7.22], ["Al", -13.57, 1.31, -11.95], ["Al", -12.54, -3.96, -9.47], ["Al", -12.53, -1.8, -11.78], ["Al", -13.63, -0.89, -9.49], ["Al", -9.74, -1.12, -11.83], ["Al", -9.69, 1.56, -14.32], ["Al", -10.65, 2.44, -11.94], ["Al", -12.38, -10.09, -4.85], ["Al", -12.59, -8.03, -7.24], ["Al", -13.56, -6.95, -4.81], ["Al", -9.54, -7.15, -7.11], ["Al", -9.47, -5.25, -9.48], ["Al", -10.88, -3.81, -7.17], ["Al", -7.89, 0.94, -12.01], ["Al", -6.77, -4.04, -9.57], ["Al", -6.99, -2.09, -12.06], ["Al", -8.0, -1.15, -9.47], ["Al", -7.73, -5.13, -7.1], ["Al", -12.39, 2.43, -9.47], ["Al", -6.43, -7.96, -7.15], ["Al", -7.63, -6.95, -4.72], ["Al", -4.96, -2.06, -9.49], ["Al", -3.67, -5.25, -9.55], ["Al", -4.76, -4.0, -7.18], ["Al", -10.55, -8.22, -4.79], ["Al", -15.43, -0.94, -7.12], ["Al", -15.39, 1.26, -9.76], ["Al", -16.52, 2.32, -7.24], ["Al", -13.77, 1.1, -7.13], ["Al", -12.68, -1.9, -6.99], ["Al", -10.49, 4.39, -9.58], ["Al", -9.63, 1.0, -9.39], ["Al", -10.69, 2.17, -7.0], ["Al", -1.89, -5.05, -7.12], ["Al", -6.6, 2.1, -9.59], ["Al", -7.69, 5.04, -9.88], ["Al", -9.46, -7.0, -2.41], ["Al", -9.69, -5.0, -4.77], ["Al", -10.8, -3.89, -2.49], ["Al", -7.93, 0.9, -7.09], ["Al", -6.6, -3.97, -4.74], ["Al", -6.8, -2.09, -7.14], ["Al", -7.95, -0.98, -4.7], ["Al", -16.58, -1.85, -4.79], ["Al", -3.84, -0.92, -7.16], ["Al", -15.44, -5.13, -4.7], ["Al", -4.77, -2.0, -4.71], ["Al", -9.63, 5.16, -6.97], ["Al", -3.47, -5.15, -4.89], ["Al", -4.78, -3.85, -2.29], ["Al", -13.53, -5.01, -2.46], ["Al", -12.39, -8.14, -2.36], ["Al", -13.51, -6.96, -0.01], ["Al", -10.41, -7.98, 0.01], ["Al", -15.59, -1.13, -2.42], ["Al", -15.53, 1.45, -4.8], ["Al", -16.63, 2.29, -2.37], ["Al", -7.65, -5.04, -2.34], ["Al", -12.74, 1.91, -4.71], ["Al", -12.36, 4.32, -7.22], ["Al", -13.54, 5.4, -4.75], ["Al", -13.85, 0.93, -2.41], ["Al", -12.49, -3.95, -0.05], ["Al", -12.74, -2.0, -2.66], ["Al", -13.86, -0.92, -0.02], ["Al", -9.82, -1.05, -2.45], ["Al", -9.73, 0.98, -4.69], ["Al", -10.81, 2.15, -2.35], ["Al", -7.85, 7.28, -7.31], ["Al", -6.85, 1.84, -4.55], ["Al", -6.87, 4.41, -7.26], ["Al", -7.94, 5.11, -4.63], ["Al", -10.69, -1.9, 0.12], ["Al", -15.36, 5.21, -2.25], ["Al", -9.5, -5.07, 0.05], ["Al", -10.67, -3.85, 2.42], ["Al", -6.74, -4.04, 0.09], ["Al", -6.74, -2.02, -2.22], ["Al", -7.8, -0.88, 0.06], ["Al", -3.73, -0.98, -2.15], ["Al", -3.98, 1.06, -4.89], ["Al", -4.88, 1.92, -2.33], ["Al", -1.91, 1.12, -2.24], ["Al", -6.85, 8.02, -4.84], ["Al", -0.76, -2.01, -2.44], ["Al", -1.8, -0.91, -0.04], ["Al", -13.53, 7.3, -2.17], ["Al", -12.57, 2.22, -0.02], ["Al", -12.47, 4.28, -2.17], ["Al", -9.8, 4.93, -2.41], ["Al", -9.61, 7.36, -4.73], ["Al", -10.79, 8.51, -2.33], ["Al", -9.66, 1.02, -0.02], ["Al", -13.52, -6.96, -9.58], ["Al", -8.0, 7.09, -2.37], ["Al", -6.72, 1.96, -0.23], ["Al", -10.95, -4.05, -11.92], ["Al", -4.06, 4.99, -2.5], ["Al", -15.68, 1.24, 0.11], ["Al", -10.47, -8.09, -9.5], ["Al", -9.48, -11.1, -9.42], ["Al", -7.89, -5.23, -11.97], ["Al", -6.49, -10.05, -9.72], ["Al", -7.5, -7.19, -9.65], ["Al", -16.69, -8.24, -9.59], ["Al", -12.48, -1.95, 2.35], ["Al", -4.98, -3.95, -11.95], ["Al", -13.46, -11.0, -7.26], ["Al", -18.19, -4.08, -9.58], ["Al", -18.17, -1.72, -11.96], ["Al", -19.31, -0.89, -9.35], ["Cu", -17.53, -6.24, -8.39], ["Cu", -6.04, -0.18, -10.7], ["Cu", -14.51, -2.9, -10.71], ["Cu", -14.63, -2.98, -8.32], ["Cu", -11.45, 0.23, -13.09], ["Cu", -11.6, 0.35, -10.73], ["Cu", -14.55, -9.07, -5.98], ["Cu", -14.39, -9.07, -3.67], ["Cu", -11.5, -6.0, -8.3], ["Cu", -11.48, -6.17, -5.94], ["Cu", -8.85, -3.18, -10.71], ["Cu", -8.74, -3.21, -8.3], ["Cu", -8.41, -9.01, -5.9], ["Cu", -14.46, 3.28, -8.32], ["Cu", -5.71, -5.94, -8.34], ["Cu", -5.65, -5.94, -5.91], ["Cu", -17.31, 0.18, -8.38], ["Cu", -17.35, 0.24, -6.05], ["Cu", -14.76, -3.0, -5.97], ["Cu", -14.77, -3.1, -3.59], ["Cu", -11.77, 0.34, -8.32], ["Cu", -11.74, 0.12, -5.93], ["Cu", -8.63, 2.92, -10.69], ["Cu", -8.65, 3.1, -8.32], ["Cu", -11.53, -6.15, -3.57], ["Cu", -11.48, -5.98, -1.22], ["Cu", -8.64, -3.12, -5.91], ["Cu", -8.65, -3.08, -3.53], ["Cu", -5.9, -0.02, -8.35], ["Cu", -5.9, -0.13, -5.95], ["Cu", -5.53, -5.94, -3.54], ["Cu", -11.56, 6.39, -5.94], ["Cu", -2.87, -2.92, -5.99], ["Cu", -2.78, -2.97, -3.57], ["Cu", -5.88, 6.34, -8.41], ["Cu", -5.85, 6.17, -5.99], ["Cu", -14.34, 3.37, -5.99], ["Cu", -14.36, 3.34, -3.58], ["Cu", -14.53, -3.07, -1.23], ["Cu", -2.97, 3.01, -3.6], ["Cu", -11.76, 0.04, -3.52], ["Cu", -11.81, 0.03, -1.18], ["Cu", -8.62, 3.08, -5.96], ["Cu", -8.89, 3.01, -3.61], ["Cu", -11.5, -5.96, 1.16], ["Cu", -11.37, -6.02, 3.49], ["Cu", -8.8, -3.04, -1.17], ["Cu", -8.7, -2.96, 1.18], ["Cu", -5.79, -0.15, -3.55], ["Cu", -5.76, -0.08, -1.16], ["Cu", -8.61, 9.32, -5.95], ["Cu", -8.52, 9.3, -3.54], ["Cu", -14.57, 3.04, -1.25], ["Cu", -17.45, -6.12, -10.71], ["Cu", -11.57, 6.3, -3.56], ["Cu", -11.5, 6.34, -1.18], ["Cu", -11.74, 0.12, 1.15], ["Cu", -14.59, -9.0, -8.39], ["Cu", -8.75, 2.99, -1.2], ["Cu", -11.45, -6.15, -10.68], ["Cu", -5.98, 6.15, -3.57], ["Cu", -8.91, -3.18, -13.1], ["Cu", -11.44, -12.15, -8.36], ["Cu", -11.57, -12.1, -5.96], ["Cu", -8.56, -9.15, -10.69], ["Cu", -8.42, -9.04, -8.29], ["Cu", -2.86, 3.18, -1.23], ["Cu", -5.77, -5.93, -10.76], ["Cu", -8.41, 3.2, -15.53], ["Cu", -8.49, 3.14, -13.04], ["W", -4.63, -8.02, -9.64], ["W", -13.61, -5.13, -7.03], ["W", -10.78, -1.82, -9.39], ["W", -9.53, 5.25, -11.95], ["W", -12.6, -3.97, -4.89], ["W", -13.99, -0.72, -4.75], ["W", -9.8, -1.07, -7.14], ["W", -17.84, -2.24, -7.21], ["W", -10.86, -2.11, -4.85], ["W", -5.46, 2.27, -6.92], ["W", -18.07, 2.53, -4.92], ["W", -11.14, 3.92, -4.81], ["W", -7.96, 0.77, -2.38], ["W", -5.26, 3.88, -4.84], ["W", -16.68, -3.86, -11.92], ["W", -4.87, -2.26, 0.13], ["W", -13.62, -5.12, -11.79], ["W", -12.29, -9.88, -9.41], ["W", -6.65, 3.84, -2.56], ["W", -5.26, 10.06, -4.7], ["W", -8.42, -0.64, -14.37], ["W", -15.26, -0.65, -11.82], ["W", -10.73, -9.9, -7.27], ["W", -3.52, 0.95, -0.06], ["W", -3.53, -7.05, -11.72]]}, "notes_on_the_results": {"doubts": ["A cell changed its shape by 4%, which a film's surroundings might not allow."]}, "run_times": ["relaxations with the learned potential PET-MAD, and not DFT, 4 runs (210 atoms): 43 to 78 s each on 4 vCPUs (AMD EPYC).", "PBEsol relaxation, in VASP, 6 runs (210 atoms): 405 to 7,933 s each on 32 vCPUs (AMD EPYC, Intel Xeon).", "r²SCAN single point with optical matrix elements, in VASP, 6 runs (210 atoms): 1,344 to 4,087 s each on 32 vCPUs (AMD EPYC, Intel Xeon).", "PBEsol single point with optical matrix elements, in VASP, 6 runs (210 atoms): 1,406 to 2,764 s each on 32 vCPUs (AMD EPYC, Intel Xeon).", "LDA single point with optical matrix elements, in VASP, 6 runs (210 atoms): 1,351 to 3,611 s each on 32 vCPUs (AMD EPYC, Intel Xeon)."]}